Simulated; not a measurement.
{"formula": "CoF2", "space_group": "Pbcn", "property": "Bader charges", "method": {"name": "r²SCAN+U (U = 2.3 eV on Co), with Bader's analysis of the density", "program": "our DFT code", "known_error": "In our tests on over 100 crystals, our DFT code's and VASP's mean charges of an element differed by 0.01 e in the median, and by about 0.3 e at most, in perchlorates, where our DFT code's match a calculation with all the electrons."}, "notes": ["A Bader charge is not an oxidation state: in a salt it's usually smaller, and in an alloy it also counts how the atoms share the space.", "Our own script averages the atoms' charges, and gives any maximum of the density on a bond between two like atoms of a non-metal or metalloid to those atoms.", "The remaining notes are on the crystal's structure and ground state.", "In our tests on five chlorides and bromides, the gap in r²SCAN with a U was up to 1.5 eV too narrow. We have tested no fluoride, whose gap may be several eV too narrow.", "r²SCAN+U can choose the wrong magnetic order, or give one to a crystal that really has none."], "caution": "The crystal's structure or ground state is in some doubt; see the notes after the results.", "structure": {"cell": {"a": 4.527, "b": 5.775, "c": 5.301}, "sites": [["Co", "4c", 0, 0.1446, 0.25], ["F", "8d", 0.2316, 0.1199, 0.5829]], "relaxed_in": "r²SCAN+U (U = 2.3 eV on Co)", "starting_structure": "a calculated one from the Alexandria database"}, "values": {"mean_charges_e": {"Co": 1.56, "F": -0.78}, "mean_basin_volumes_Å3": {"Co": 9.2, "F": 12.7}}, "ground_state": {"method": "r²SCAN+U", "program": "our DFT code", "energy_above_hull_meV_per_atom": 14, "magnetic_order": "antiferromagnetic"}, "notes_on_the_results": {"notes": ["The remaining notes are on the crystal's structure and ground state.", "The crystal lies 14 meV per atom above another structure of this formula, a measured one (COD 2103614) in space group P4_2/mnm."]}, "run_times": {"this_property": ["Our DFT code, r²SCAN+U single point with Bader charges (12 atoms, 256 k-points, spin-polarised): 32 s on 16 vCPUs (AMD EPYC)."]}}